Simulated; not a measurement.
{"formula": "SrCu2(BO3)2", "space_group": "I-42m", "property": "magnetic ordering temperature, exchange couplings and magnons", "method": {"name": "r²SCAN fit to collinear orders' energies, with a classical Monte Carlo", "program": "The DFT code and UppASD 6.0.2", "known_error": "On insulators in our tests, it came within a quarter of the measured ordering temperature for 8 of 17, and was mostly too high."}, "notes": ["These values belong to the calculated collinear order, which may well not be the real one, and another order would have others.", "The couplings are from the energies of collinear orders, with the relaxed crystal held. 20 runs were made, in cells of up to 44 atoms. The k-meshes have 16 to 32 points.", "The Curie–Weiss temperature is much rougher than an ordering temperature, and can have the wrong sign where couplings compete.", "With the same couplings, quantum spins S would have mean-field and Curie–Weiss temperatures (S + 1)/S times as large as these classical ones.", "The remaining notes are on the crystal's structure and ground state.", "A non-collinear magnetic order, of which none was calculated, may be lower.", "r²SCAN can choose the wrong magnetic order, or give one to a crystal that really has none."], "caution": "Some of these results are doubtful; see the notes after them.", "structure": {"cell": {"a": 8.994, "c": 6.689}, "sites": [["Sr", "4c", 0, 0.5, 0], ["Cu", "8i", 0.1149, 0.1149, 0.2203], ["B", "8i", 0.2042, 0.2042, 0.759], ["O", "8i", 0.0984, 0.0984, 0.7911], ["O", "16j", 0.1462, 0.3281, 0.244]], "relaxed_in": "r²SCAN", "starting_structure": "a measured one from the Crystallography Open Database"}, "values": {"neel_temperature_K": null}, "measured": ["Measurements find no magnetic order, at low temperatures, by magnetic susceptibility, on a single crystal (with spin-singlet dimers and a spin gap; Kudo et al., arXiv:cond-mat/0409178, 2004)."], "ground_state": {"method": "r²SCAN", "program": "dft", "energy_above_hull_meV_per_atom": 35, "magnetic_order": "antiferromagnetic"}, "notes_on_the_results": {"notes": ["This fit gave KCuF₃ five times its measured temperature, so with spins on Cu none of the figures below is given as a value.", "They are fitted to E = −Σ J e·e over pairs of unit vectors, so a positive J favours parallel spins. There are 11 couplings, out to 7.3 Å, which take in those of longer bonds. Of the couplings, 5 are too small to tell from none, and taken as none. The fit misses the energies by 0.11 meV per spin, where those energies span 18 meV per spin. With only 7 of the couplings it misses by 0.18, so the others may be standing in for something else, and the results are rough. The spins are Cu 1.0 μB, by the orders' net moments.", "The chief couplings in meV, each with the first atom's number of such neighbours and how their spins lie: Cu–Cu −9.7 (1 at 2.92 Å, opposed), −0.14 (2 at 3.60 Å, half opposed), −0.10 (2 at 4.28 Å, half opposed), −3.7 (4 at 5.13 Å, half opposed), −0.15 (2 at 6.69 Å, parallel), −0.19 (2 at 7.23 Å, opposed).", "All of one atom's couplings add up to: Cu +9.75 meV. In such a sum each counts as positive where it favours this order. In the model, parallel spins lie 18 meV per spin above this order, with the structure held.", "Cooled in UppASD, the model ends in a spiral or canted state, 1.4 meV per spin below this order. That gain is 22.3% of the cooled state's energy. In that state the Cu–Cu pairs at 5.13 Å that are parallel in this order have a mean cosine of −0.34, and the Cu–Cu pairs at 5.13 Å that are opposed in this order have a mean cosine of −0.35.", "In a classical Monte Carlo (UppASD) the cooled state orders at 6.4 K, against 49 K in mean field. That state isn't the collinear order that was calculated. Many other orders have almost the same energy, and the order in which the simulated sample began may only be frozen in, so the Monte Carlo's figure is an upper bound. The Curie–Weiss temperature is −98 K.", "The remaining notes are on the crystal's structure and ground state.", "Without a U, the gap in r²SCAN of a compound with moments on an open d shell can be several times too narrow."]}, "run_times": {"this_property": ["r²SCAN single point, 7 runs (spin-polarised): from 27 s to 1.7 min (both of those: 22 atoms, 32 k-points) on 4 vCPUs, summing to 6.1 min.", "r²SCAN single point, 13 runs (44 atoms, 16 k-points, spin-polarised): 17 to 75 s each on 16 vCPUs, summing to 9.2 min.", "UppASD, classical Heisenberg Monte Carlo temperature scan with the model's ground state (4 spins and 26 couplings per cell, supercells of some thousands of spins): 43 s on 16 vCPUs (AMD EPYC).", "Together these used 3.1 vCPU-hours."]}}